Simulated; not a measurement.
{"formula": "V2Fe3Si", "space_group": "P6_3/mmc", "property": "altermagnetism and spin splitting", "method": {"name": "r²SCAN", "program": "dft", "known_error": "Its classing of a given order agreed with a second analysis for all 137 antiferromagnets in our tests, so it is as sure as the calculated order and structure."}, "notes": ["The remaining notes are on the crystal's structure and ground state.", "r²SCAN puts the magnetic metals Cr, Fe and Co too low in energy beside many of their compounds, so one that has been made can seem unstable, most of all where that element is among its competing phases.", "r²SCAN can give a metal moments that are too large, or that the real one lacks, and can choose the wrong order."], "caution": "The crystal's structure or ground state is in some doubt; see the notes after the results.", "values": {"is_altermagnet": false, "largest_spin_moment_within_a_sphere_μB": 2.08, "best_other_order_less_best_altermagnet_meV_per_magnetic_atom": -148}, "structure": {"cell": {"a": 4.674, "c": 7.664}, "sites": [["V", "4f", "1/3", "2/3", 0.0624], ["Fe", "6h", 0.8284, 0.6568, 0.25], ["Si", "2a", 0, 0, 0]], "relaxed_in": "r²SCAN", "starting_structure": "a calculated one from the Alexandria database"}, "ground_state": {"method": "r²SCAN", "program": "dft", "energy_above_hull_meV_per_atom": 86, "magnetic_order": "antiferromagnetic", "kind_of_order_is_decided_in_this_method": false}, "notes_on_the_results": {"notes": ["In the calculated order, spins are parallel out to 2.73 Å, and opposed in all of the Fe–V pairs at 2.74 Å and in 3/4 of the V–V pairs at 2.87 Å. The real crystal's pattern can be another.", "It isn't an altermagnet, since an inversion takes one spin's atoms to the other's, which makes the two spins' bands the same at every k-point. Of the orders that were searched, the best altermagnet lies 148 meV per V or Fe atom higher. That compares the best order of each sort on the structure and k-points of the search's rougher runs, and so leaves out what each gains by relaxing.", "The remaining notes are on the crystal's structure and ground state.", "The magnetic order is undecided, since the lowest states are too close to rank with confidence."]}}